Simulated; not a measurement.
{"fragment": "cyclo[C(CH)CHCHCHCHCH]", "formula": "C7H6", "face": "Mo(110)", "about": "Part of a network of reactions for the thermal atomic layer deposition of Mo on itself. The slab was cut from the crystal at rev-vdW-DF2's lattice (a = 3.149 Å), and is 6.7 Å thick, with its lowest 50% of atoms held. In rev-vdW-DF2's tests of this slab with Cl, CO and an adatom, a finer k-mesh than the energies' moved an energy of adsorption by up to 0.03 eV (1.5%), a wider cell (where the site was the same) by 0.02 eV (0.8%), and more held layers by 0.02 eV (0.9%), where the percentages are of those energies' mean size. ", "method": "Plane-wave PAW DFT. rev-vdW-DF2 made the structures and vibrations, from starts that learned potentials proposed, and r²SCAN+rVV10, optB88-vdW and RPBE are single points on those structures. optB88-vdW is close kin to rev-vdW-DF2, so their agreement shows little, and RPBE has no dispersion, so it binds large fragments too weakly. A star marks what is adsorbed. Each fragment is alone in its cell on a clean face, where a film that grows is crowded and rough. Energies are electronic, with no zero-point energy unless they say so. The slab is Mo64, with its lowest 32 atoms held, in a cell of 1.12 nm² by 22.5 Å, with a dipole correction. Its k-mesh is 2×2 shifted for structures and 3×3 for energies, which are extrapolated from a Gaussian smearing of 0.2 eV. Each energy had a search for lower electronic states. rev-vdW-DF2's also tested for a magnet, and the other methods have spin only where it found one. Free molecules and solids were relaxed in rev-vdW-DF2 too, in cells and meshes of their own, and each method has one cutoff for them and the slab. Atoms count as bonded within 1.22 times the sum of their covalent radii plus 0.1 Å, and hollows of different stacking aren't told apart. Wavenumbers are with the slab held still, so by the reduced mass the stretch of a bond to one of its atoms is too low, by up to about half where that atom is much the lighter.", "search": "The learned potential PET-MAD relaxed 112 starts, which were made by docking it at random sites. It then tried 96 changes to the lowest. Another learned potential relaxed 144 more starts. DFT relaxed 5 of the proposed structures.", "known_errors": ["Against 9 binding energies of H, O and small molecules on Ru, Rh and Ir, derived from measurements, the mean absolute error was 0.33 eV (29% of the mean size) in rev-vdW-DF2, 0.49 (43%) in r²SCAN+rVV10, 0.33 (29%) in optB88-vdW and 0.29 (25%) in RPBE. In rev-vdW-DF2, all of them were too strong. RPBE's error is mostly that of NH₃ and two alkanes, which it binds too weakly or not at all. In rev-vdW-DF2, 7 differences between them of over 0.2 eV (0.61 on average) were 25% off, and 100% had the right sign. So rev-vdW-DF2 missed our pass mark (0.2 eV and 25%, with differences under 50% off and 85% right in sign). Trends between faces are barely tested. No measured case had a halogen, a precursor or a large ligand, or was on Mo or a compound.", "A random 75 early fragments were searched again, about three times as hard and from another seed. In rev-vdW-DF2 that found a state over 0.1 eV lower (3% of a mean formation energy) in 6 of them, by at most 0.8 eV. The larger ones among them had had about 50 to 65 starts on PET-MAD, where later ones have 112."], "first_starts_that_became_something_else_on_PET-MAD": {"cyclo[C(CH)CCHCHCHCH]* + H*": 10, "[CH][C]1[CH][CH][CH]2[CH][CH]12*": 2, "[C]1[CH][CH][CH]2[CH][C]2[CH]1* + H*": 1, "[CH]1[CH][CH][CH]2[CH][C]2[CH]1*": 1, "others": 3}, "formation_energy_eV": {"reaction": "7 CH4(g) → cyclo[C(CH)CHCHCHCHCH]* + 11 H2(g)", "rev-vdW-DF2": 4.81, "r²SCAN+rVV10": 5.54, "optB88-vdW": 5.0, "RPBE": 7.46, "range": "2.65 eV, 46% of their mean size (0.73 eV without RPBE)", "signs": "agree"}, "in_rev-vdW-DF2": {"bonded": "C to 3 Mo; H to 1 Mo; C to 1 Mo (×4); C to 2 Mo (×2)", "bonds_to_the_slab_Å": {"C1–Mo(s)": [2.14, 2.25, 2.37], "H2–Mo(s)": [2.1], "C3–Mo(s)": [2.13], "C4–Mo(s)": [2.41], "C6–Mo(s)": [2.22], "C8–Mo(s)": [2.6, 2.6], "C10–Mo(s)": [2.3], "C12–Mo(s)": [2.44, 2.46]}, "own_bonds_Å": {"C1–H2": 1.15, "C1–C3": 1.48, "C3–C4": 1.46, "C4–C6": 1.47, "C6–C8": 1.45, "C8–C10": 1.43, "C3–C12": 1.46, "C10–C12": 1.46}, "bader_charge_e": -1.59, "bader_charges_e": {"C1": -0.61, "C3": -0.12, "C4": -0.22, "C6": -0.19, "C8": -0.16, "C10": -0.18, "C12": -0.25}, "work_function_eV": {"clean": 4.84, "with_it": 4.27}, "d_band_centre_of_the_bonded_atoms_when_clean_eV": -0.21, "largest_move_of_a_slab_atom_Å": 0.18, "wavenumbers_cm-1": "136 151 208 231 293 312 419 462 504 529 543 554 646 677 688 713 774 849 855 870 899 945 984 1053 1101 1112 1133 1206 1294 1308 1318 1359 1384 2428 2754 2850 3061 3067 3078", "poses_and_their_eV_above_it_on_the_structures_mesh": [["C to 3 Mo; H to 1 Mo; C to 1 Mo (×4); C to 2 Mo (×2)", 0.0], ["C to 3 Mo (×2); H to 1 Mo; C to 1 Mo (×3); C to 2 Mo (×2)", 0.05], ["C to 3 Mo; C to 2 Mo (×4); C to 1 Mo (×2)", 0.11], ["C to 3 Mo; H to 1 Mo; C to 1 Mo (×5); C to 2 Mo", 0.28]], "structure_Å": "C1 0.00 0.00 1.56; H2 -0.99 -0.40 2.00; C3 0.23 1.36 2.09; C4 -0.89 2.29 2.06; H5 -1.89 1.87 2.31; C6 -0.71 3.72 2.33; H7 -1.49 4.27 2.87; C8 0.64 4.25 2.35; H9 0.78 5.24 2.78; C10 1.78 3.38 2.26; H11 2.70 3.66 2.77; C12 1.55 1.97 1.95; H13 2.40 1.27 2.16; Mo(s) 0.12 1.61 -0.02; Mo(s) 1.17 -1.03 0.09; Mo(s) -1.60 -0.92 0.06; Mo(s) -0.76 4.23 0.17; Mo(s) 1.94 4.16 0.10; Mo(s) 2.95 1.53 0.01"}, "run_times": ["a search for a fragment's poses with the learned potential PET-MAD (77 atoms): 588 s on 16 vCPUs (AMD EPYC).", "relaxations with a learned potential, and not DFT (77 atoms): 25 s on one shared H100.", "rev-vdW-DF2 relaxation of a slab, 6 runs (64 to 77 atoms): 29 to 235 s each on 16 vCPUs (AMD EPYC).", "rev-vdW-DF2 single point on a slab, with a search for lower electronic states, 3 runs (64 to 77 atoms): 19 to 399 s each on 16 vCPUs (AMD EPYC).", "r²SCAN+rVV10 single point on a slab, with a search for lower electronic states, 2 runs (64 to 77 atoms): 123 to 194 s each on 16 vCPUs (AMD EPYC).", "optB88-vdW single point on a slab, with a search for lower electronic states, 2 runs (64 to 77 atoms): 37 to 60 s each on 16 vCPUs (AMD EPYC).", "RPBE single point on a slab, with a search for lower electronic states, 2 runs (64 to 77 atoms): 32 to 57 s each on 16 vCPUs (AMD EPYC).", "rev-vdW-DF2 force constants of an adsorbate by finite differences in the DFT code, 3 runs (77 atoms): 416 to 808 s each on 16 vCPUs (AMD EPYC, Intel Xeon)."]}